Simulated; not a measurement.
{"formula": "PbMgBr4", "space_group": "P2/m", "property": "effective masses", "method": {"name": "r²SCAN+rVV10 without spin–orbit coupling or phonons, as the bare bands' conductivity masses, averaged over each edge's carriers at 300 K", "program": "The DFT code and BoltzTraP2 26.3.1", "known_error": "Without spin–orbit coupling, masses in compounds of Tl, Pb, Bi, Po or At can be far off, and in our tests on two lead chalcogenides were about four times the measured ones or more."}, "notes": ["The layers lie in the bc plane.", "A carrier's mass is the harmonic mean over directions.", "The distance to the next band is the least at one k-point, among the states within 0.1 eV of the edge.", "Spin–orbit coupling on its heavy atoms can change the masses markedly.", "Coordinates of k are in the reciprocal axes of the conventional cell.", "The remaining notes are on the crystal's structure and ground state.", "Without spin–orbit coupling, the gap in r²SCAN+rVV10 of a halide of Tl or Pb is typically about 10% too narrow.", "With spin–orbit coupling a gap in r²SCAN+rVV10 is usually too narrow, so it needn't be nearer the real one than the gap without."], "values": {"electron_mass_mₑ": 0.73, "electron_masses_by_direction_mₑ": {"along c": 0.44, "along b": 0.61, "normal to the bc plane": 6.1}, "electron_mass_within_layers_mₑ": 0.51, "electron_density_of_states_mass_mₑ": 1.7, "effective_density_of_conduction_states_at_300_K_per_cm3": 5.8e+19, "conduction_bottom_at": "zone-boundary point k = (0.5, 0, 0)", "distance_to_the_next_conduction_band_eV": 0.58, "hole_mass_mₑ": 1.0, "hole_masses_by_direction_mₑ": {"at 4° from c": 0.53, "along b": 1.6, "at 4° from the normal to the bc plane": 2.2}, "hole_mass_within_layers_mₑ": 0.8, "hole_density_of_states_mass_mₑ": 1.1, "effective_density_of_valence_states_at_300_K_per_cm3": 3e+19, "valence_top_at": "zone-boundary point k = (0, 0, 0.5)", "distance_to_the_next_valence_band_eV": 0.69}, "structure": {"cell": {"a": 6.259, "b": 4.022, "c": 7.349, "beta": 92.25}, "sites": [["Pb", "1a", 0, 0, 0], ["Mg", "1f", 0, 0.5, 0.5], ["Br", "2m", 0.2384, 0, 0.364], ["Br", "2n", 0.2627, 0.5, 0.8004]], "relaxed_in": "r²SCAN+rVV10", "starting_structure": "a calculated one from the Alexandria database"}, "ground_state": {"method": "r²SCAN+rVV10", "program": "dft", "energy_above_hull_meV_per_atom": 48, "magnetic_order": "none"}, "run_times": {"this_property": ["r²SCAN+rVV10 single point with band energies, 2 runs (6 atoms, 54 k-points): 5 s (bands at 1 k-point) and 18 s (bands at 84 k-points) on 4 vCPUs (Intel Xeon).", "r²SCAN+rVV10 single point with band energies, 4 runs (6 atoms, 54 k-points): from 10 s to 16 s (both of those: bands at 320 k-points) on 16 vCPUs (Intel Xeon), summing to 49 s.", "BoltzTraP2, band interpolation and Boltzmann transport (6 atoms, 2 bands, 604 irreducible k-points): 5 s on 4 vCPUs (AMD EPYC).", "Together these used 15 vCPU-minutes."]}}